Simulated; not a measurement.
{"step": "SiOC(CF3)(CHC(CF3)(O))* → hfac* + Si*", "abbreviations": {"hfac": "hexafluoroacetylacetonate, C5HO2F6"}, "face": "Ru(0001)", "about": "Part of a network of reactions for the thermal atomic layer deposition of Ru on itself. The slab was cut from the crystal at rev-vdW-DF2's lattice (a = 2.711, c = 4.276 Å), and is 6.4 Å thick, with its lowest 50% of atoms held. In rev-vdW-DF2's tests of this slab with Cl, CO and an adatom, a finer k-mesh than the energies' moved an energy of adsorption by up to 0.01 eV (0.5%), a wider cell (where the site was the same) by 0.01 eV (0.6%), and more held layers by 0.07 eV (3.3%), where the percentages are of those energies' mean size.", "method": "Plane-wave PAW DFT in our DFT code. rev-vdW-DF2 made the structures and vibrations, from starts that learned potentials proposed, and r²SCAN+rVV10, optB88-vdW and RPBE are single points on those structures. optB88-vdW is close kin to rev-vdW-DF2, so their agreement shows little, and RPBE has no dispersion, so it binds large fragments too weakly. A star marks what is adsorbed. Each fragment is alone in its cell on a clean face, where a film that grows is crowded and rough. Energies are electronic, with no zero-point energy unless they say so. The slab is Ru100, with its lowest 50 atoms held, in a cell of 1.59 nm² by 25 Å, with a dipole correction. Its k-mesh is 2×2 shifted for structures and 3×3 shifted for energies, which are extrapolated from a Gaussian smearing of 0.2 eV. Each energy had a search for lower electronic states. rev-vdW-DF2's also tested for a magnet, and the other methods have spin only where it found one. Wavenumbers are with the slab held still, so by the reduced mass the stretch of a bond to one of its atoms is too low, by up to about half where that atom is much the lighter. Reactants and products are each at their lowest found, and apart, from runs that aren't among those timed here. Atoms count as bonded within 1.22 times the sum of their covalent radii plus 0.1 Å, and hollows of different stacking aren't told apart.", "search": "The learned potential PET-MAD began 18 scans and 40 guesses with the bonds half made, and refined the lowest, which it also tried at 24 other places. Another learned potential climbed from 32 copies of the lowest tops. DFT tried 2 of the lowest paths, and a lower one may exist. Moves between sites and conformers are taken to be faster than the step. One calculator jumped between all these structures, which is the likely cause of any warning on its trajectory's energy.", "known_errors": ["Against 15 barriers of small molecules on Ru, Rh, Ir and NiAl, derived from measurements (three are those of functionals that match molecular beams, one of them RPBE), the mean absolute error was 0.41 eV (46% of the mean size) in rev-vdW-DF2, 0.50 (55%) in r²SCAN+rVV10, 0.35 (39%) in optB88-vdW and 0.16 (18%) in RPBE. On average rev-vdW-DF2 put the 7 from the gas 0.56 eV (77%) too low, the 5 splittings on the surface 0.29 eV (31%) too low and the 3 recombinations 0.28 eV (22%) too high. In rev-vdW-DF2, 29 differences between them of over 0.2 eV (0.87 on average) were 58% off, and 86% had the right sign. So rev-vdW-DF2 missed our pass mark (0.2 eV and 25%, with differences under 50% off and 85% right in sign). RPBE met it. Trends between faces are barely tested. No measured case had a halogen, a precursor or a large ligand, or was on Mo or a silicide.", "A random 162 steps were searched again on PET-MAD alone, about three times as hard and from another seed. In rev-vdW-DF2 its top was over 0.1 eV lower (about 14% of a typical barrier) in 24, and that much higher in 11. Only 10 of the lower ones were converged saddles that lead to the products, and those were at most 0.5 eV lower.", "As a test of the program alone, VASP made r²SCAN+rVV10 single points on the same structures for 1099 steps of smaller fragments without spin. Its barriers differed from our DFT code's by a mean 0.004 eV (0.6% of their mean size), and by at most 0.03."], "outcome": "The top is a saddle that was converged on DFT's forces, with a negative curvature along its mode. DFT relaxations from its two sides gave the structures before and after it. Those could stop at 0.05 eV/Å, so either may be a shelf and no true minimum.", "top_above_the_reactants_eV": {"rev-vdW-DF2": 0.47, "r²SCAN+rVV10": 0.59, "optB88-vdW": 0.45, "RPBE": 0.53, "range": "0.14 eV, 27% of their mean size (0.14 eV without RPBE)"}, "reaction_energy_eV": {"rev-vdW-DF2": -0.02, "r²SCAN+rVV10": -0.05, "optB88-vdW": 0.0, "RPBE": 0.01, "range": "0.06 eV, of values near zero (0.05 eV without RPBE)", "signs": "too near zero to tell"}, "rates": {"about": "By transition-state theory, at kT/h over the highest in free energy of the top and the two sides, with no tunnelling, diffusion or count of equivalent paths. Where two fragments meet, a constant is per site, and is to be multiplied by both coverages. The adsorbate's atoms vibrate harmonically on a rigid slab, with imaginary modes and those under 50 cm⁻¹ raised to that, which understates the entropy of what is loosely bound.", "°C": [200, 300, 400], "forward": {"rev-vdW-DF2_zero_point_change_to_the_top_eV": -0.02, "rev-vdW-DF2_prefactor_over_the_top_at_300_°C_per_s": "5.4e+12", "log10_rate_constant_per_s": {"rev-vdW-DF2": [7.9, 8.8, 9.4], "r²SCAN+rVV10": [6.7, 7.8, 8.5], "optB88-vdW": [8.2, 9.0, 9.6], "RPBE": [7.3, 8.3, 9.0], "range": [1.5, 1.2, 1.1], "range_without_RPBE": [1.5, 1.2, 1.1]}}, "backward": {"rev-vdW-DF2_zero_point_change_to_the_top_eV": -0.02, "rev-vdW-DF2_prefactor_over_the_top_at_300_°C_per_s": "4.8e+12", "log10_rate_constant_per_s": {"rev-vdW-DF2": [7.6, 8.5, 9.2], "r²SCAN+rVV10": [6.1, 7.2, 8.1], "optB88-vdW": [8.1, 8.9, 9.5], "RPBE": [7.3, 8.3, 8.9], "range": [2.0, 1.7, 1.4], "range_without_RPBE": [2.0, 1.7, 1.4]}}}, "in_rev-vdW-DF2": {"apart": {"SiOC(CF3)(CHC(CF3)(O))*": "O to 2 Ru; C to 1 Ru (×2); C to 2 Ru; Si to 3 Ru", "hfac*": "O to 2 Ru (×2); C to 1 Ru (×2); C to 2 Ru", "Si*": "Si to 3 Ru"}, "along_the_path": {"before": {"eV_against_the_top_on_the_structures_mesh": -0.25, "parting_O6–Si7_Å": 1.84, "bonded": "O to 2 Ru; C to 1 Ru (×3); O to 1 Ru; Si to 3 Ru"}, "top": {"eV_against_the_top_on_the_structures_mesh": 0.0, "parting_O6–Si7_Å": 2.74, "bonded": "O to 2 Ru; C to 1 Ru (×3); O to 1 Ru; Si to 4 Ru"}, "after": {"eV_against_the_top_on_the_structures_mesh": -0.11, "parting_O6–Si7_Å": 3.44, "bonded": "O to 2 Ru; C to 1 Ru (×3); O to 1 Ru; Si to 3 Ru"}}, "at_the_top": {"bonds_to_the_slab_Å": {"O1–Ru(s)": [2.14, 2.19], "C2–Ru(s)": [2.12], "C3–Ru(s)": [2.25], "C5–Ru(s)": [2.27], "O6–Ru(s)": [2.03], "Si7–Ru(s)": [2.31, 2.31, 2.92, 3.0]}, "own_bonds_Å": {"O1–C2": 1.42, "C2–C3": 1.5, "C3–C5": 1.43, "C5–O6": 1.34, "C5–C8": 1.52, "C8–F9": 1.35, "C8–F10": 1.35, "C8–F11": 1.38, "C2–C12": 1.53, "C12–F13": 1.37, "C12–F14": 1.35, "C12–F15": 1.36}, "bader_charge_e": -0.82, "bader_charges_e": {"O1": -0.94, "C2": 0.36, "C3": -0.11, "C5": 0.55, "O6": -1.02, "Si7": 0.6, "C8": 1.72, "F9": -0.61, "F10": -0.64, "F11": -0.64, "C12": 1.73, "F13": -0.64, "F14": -0.64, "F15": -0.62}, "work_function_eV": {"clean": 5.29, "with_it": 5.48}, "d_band_centre_of_the_bonded_atoms_when_clean_eV": -1.46, "largest_move_of_a_slab_atom_Å": 0.16, "wavenumbers_cm-1": "67i 43 54 57 65 71 81 122 149 188 204 235 246 250 306 321 345 370 387 412 455 470 492 502 537 560 593 647 679 686 754 792 867 950 983 1028 1043 1070 1100 1114 1195 1197 1248 1386 3022", "structure_Å": "O1 0.00 0.00 1.73; C2 0.19 -1.39 1.95; C3 1.65 -1.66 2.15; H4 2.21 -0.87 2.67; C5 2.22 -2.97 2.19; O6 1.48 -4.09 2.04; Si7 1.27 -6.81 1.82; C8 3.43 -3.22 3.08; F9 3.05 -3.53 4.33; F10 4.27 -2.16 3.16; F11 4.16 -4.29 2.62; C12 -0.75 -1.83 3.07; F13 -2.04 -1.45 2.82; F14 -0.75 -3.17 3.27; F15 -0.39 -1.25 4.25; Ru(s) -1.38 0.29 0.05; Ru(s) 1.23 0.35 0.00; Ru(s) -0.13 -2.06 -0.04; Ru(s) 2.62 -2.06 0.16; Ru(s) 1.27 -4.40 0.05; Ru(s) 2.73 -6.82 0.03; Ru(s) 1.26 -9.11 0.03; Ru(s) -0.20 -6.80 0.04"}}, "notes": ["Whatever has over nine atoms other than H is in a wider cell than the rest. Each energy is taken against its own cell's clean slab."], "run_times": ["a search for a fragment's poses with the learned potential PET-MAD (115 atoms): 872 s on 16 vCPUs (AMD EPYC).", "a search for a step's saddles with the learned potential PET-MAD (115 atoms): 2,032 s on 16 vCPUs (Intel Xeon).", "rev-vdW-DF2 search for a saddle and its ends in our DFT code, with the learned potential PET-MAD choosing the steps (115 atoms): 1,218 s on 16 vCPUs (Intel Xeon).", "rev-vdW-DF2 relaxation of a slab in our DFT code (100 atoms): 82 s on 16 vCPUs (AMD EPYC).", "rev-vdW-DF2 single point on a slab in our DFT code, with a search for lower electronic states, 2 runs (100 atoms): 47 to 779 s each on 16 vCPUs (AMD EPYC).", "r²SCAN+rVV10 single point on a slab in our DFT code, with a search for lower electronic states, 2 runs (100 to 115 atoms): 266 to 636 s each on 16 vCPUs (AMD EPYC, Intel Xeon).", "optB88-vdW single point on a slab in our DFT code, with a search for lower electronic states, 2 runs (100 to 115 atoms): 78 to 178 s each on 16 vCPUs (AMD EPYC, Intel Xeon).", "RPBE single point on a slab in our DFT code, with a search for lower electronic states, 2 runs (100 to 115 atoms): 54 to 324 s each on 16 vCPUs (AMD EPYC, Intel Xeon).", "searches for saddles and their ends with a learned potential, and not DFT (115 atoms): 32 s on one shared H100.", "a run of our DFT code that needed more memory (115 atoms): 1,011 s on 16 vCPUs (AMD EPYC).", "rev-vdW-DF2 single point on a slab in our DFT code, with a search for lower electronic states (115 atoms): 1,218 s on 32 vCPUs (Intel Xeon).", "rev-vdW-DF2 force constants of an adsorbate by finite differences in our DFT code, 3 runs (115 atoms): 1,208 to 1,483 s each on 16 vCPUs (AMD EPYC, Intel Xeon)."]}